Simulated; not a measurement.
{"formula": "Ga2Sn", "space_group": "Fd-3m", "property": "orbital make-up of the electronic states", "method": {"name": "r²SCAN, with Löwdin's projections of the states", "program": "our DFT code", "known_error": "In our tests on 61 crystals, our DFT code and VASP agreed within 0.05 eV on a centre and 1 point on a share nine times in ten, but another choice of orbitals often changes a share by 10 to 60% of itself, and typically moves a centre by 0.1 eV, or by 0.3 for an early metal's d and 0.7 for a metal's p."}, "notes": ["Our DFT code projects the states on free atoms' orbitals, made orthogonal by Löwdin's method, and our own script averages over energy, so counts and shares are approximate.", "A shell's centre is the mean energy of the middle 80% of its filled states, over all its element's atoms, and its marks are the means around their 10% and 90% points. Its count includes its share of the bonds, so a formally empty shell has one too.", "Energies are from the Fermi level, and states are counted down to −17 eV. A shell may have gaps between its marks, so its centre is a mean and needn't be a level. Weight in a distant band can pull a mark far out, and the centre too.", "Densities of states are of both spins, and are converged to about 5%, except beside narrow peaks and in dips. Those at the Fermi level are averaged over about 0.1 eV, so beside a steep edge they take in its tail.", "The rest of the states lies in shells that aren't named, such as most elements' outer s, or in no orbital, as between the atoms.", "These states are calculated without spin–orbit coupling, which would split Sn 5p.", "The remaining notes are on the crystal's structure and ground state.", "r²SCAN puts grey tin, the reference for Sn, about 0.1 eV per atom too far below white tin, the metal (against the real difference in Mehl et al., arXiv:2010.07168). So a metal's formation energy can be about 0.1 eV too high for each Sn atom, as our fit to measured intermetallics also finds, with a wide scatter. That changes its energy above the hull only where elemental Sn is a competing phase."], "structure": {"origin_choice": 2, "cell": {"a": 7.974}, "sites": [["Ga", "16c", 0, 0, 0], ["Sn", "8b", 0.375, 0.375, 0.375]], "relaxed_in": "r²SCAN", "starting_structure": "a calculated one from the Open Quantum Materials Database"}, "values": {"filled_shells": {"Ga 4s": {"electrons_per_atom": 1.3, "centre_eV": -5.26, "lower_mark_eV": -10.1, "upper_mark_eV": -1.1}, "Ga 4p": {"electrons_per_atom": 1.8, "centre_eV": -4.57, "lower_mark_eV": -9.5, "upper_mark_eV": -0.7}, "Sn 5s": {"electrons_per_atom": 1.7, "centre_eV": -6.08, "lower_mark_eV": -9.8, "upper_mark_eV": -1.7}, "Sn 5p": {"electrons_per_atom": 2.0, "centre_eV": -3.35, "lower_mark_eV": -8.7, "upper_mark_eV": -0.5}}, "states_at_the_fermi_level_per_eV_per_atom": 0.45, "mean_states_per_eV_per_atom_in_ranges_from_the_fermi_level": {"−1.5 to 0 eV": 0.4, "−0.3 to 0 eV": 0.42, "0 to 0.3 eV": 0.44, "0 to 1.5 eV": 0.46}, "shares_at_the_fermi_level_percent": {"Ga 4p": 42, "Sn 5p": 31, "Ga 4s": 18, "Sn 5s": 7, "the rest": 3}, "states_at_the_fermi_level_per_eV_per_atom_of_its_element": {"Ga 4s": 0.12, "Ga 4p": 0.28, "Sn 5s": 0.093, "Sn 5p": 0.41}}, "ground_state": {"method": "r²SCAN", "program": "our DFT code", "energy_above_hull_meV_per_atom": 216, "magnetic_order": "none"}, "repeats": [{"of": "the analysis of the shells", "report": ["Our own script projected VASP's r²SCAN states of our DFT code's structure on free atoms' orbitals, made orthogonal by Löwdin's method, so counts and shares are approximate.", "Filled states per atom, of the shells that this analysis covers, with their centre, and in brackets their mean energies around the 10% and the 90% mark: Ga 4s, 1.3 electrons at −5.23 eV (−10.06 to −1.07); Ga 4p, 1.8 electrons at −4.59 eV (−9.43 to −0.75); Sn 5s, 1.6 electrons at −6.03 eV (−9.78 to −1.69); Sn 5p, 2.0 electrons at −3.36 eV (−8.67 to −0.52).", "Energies are from the Fermi level, and states are counted down to −17 eV. A shell may have gaps between its marks, and a little weight in a distant band can pull either one far out."]}, {"of": "the analysis of the Fermi level", "report": ["Our own script projected VASP's r²SCAN states of our DFT code's structure on free atoms' orbitals, made orthogonal by Löwdin's method, so counts and shares are approximate.", "States at the Fermi level, per eV and per atom of each element: Ga 4s 0.110, Ga 4p 0.258, Sn 5s 0.087 and Sn 5p 0.380. So the states there are 18% Ga 4s, 41% Ga 4p, 7% Sn 5s, 31% Sn 5p and 3% in other orbitals.", "All the states, of both spins, per eV and atom: 0.415 at the Fermi level. Below it they average 0.420 over 0.3 eV and 0.403 over 1.5 eV, and above it 0.436 and 0.461.", "Within 1.5 eV of the Fermi level, and averaged over about 0.1 eV, that density is highest (0.52) at +1.45 eV. It is lowest (0.34) at −1.05 eV."]}], "notes_on_the_results": {"notes": ["Within 1.5 eV of the Fermi level the density of states, per eV and atom and averaged over about 0.1 eV, is highest (0.52) at +1.45 eV. Within 1.5 eV of the Fermi level it is lowest (0.34) at −1.05 eV."]}, "run_times": {"this_property": ["Our DFT code, r²SCAN single point with density of states (6 atoms, 8×8×8 k-mesh, 14×14×14 k-mesh for the density of states): 29 s on 4 vCPUs (Intel Xeon)."]}}